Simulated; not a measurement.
{"formula": "Sn4Se3S", "space_group": "Pm", "property": "piezoelectric response", "method": {"name": "r²SCAN+rVV10, from the Berry phases and stresses of strained cells, the Born charges and the vibrations at Γ, at 0 K, with the response to a field in r²SCAN", "program": "dft", "known_error": "In our tests of r²SCAN on three crystals like wurtzite, d₃₃ was 2 to 20% from the measured one, and a soft crystal's coefficients, or those whose electrons' and atoms' parts largely cancel, can be much further off."}, "notes": ["The coefficients are the independent ones of one domain, in Voigt's notation, with x along a and y in the plane of a and b. e is for a held strain, and d for a free crystal. Both change sign in the inverted crystal.", "The values leave out spin–orbit coupling."], "caution": "Some of these results are doubtful; see the notes after them.", "values": {"largest_longitudinal_e_C_per_m2": 0.35, "largest_longitudinal_d_pC_per_N": 8.1, "largest_shear_d_pC_per_N": 16.8, "size_of_hydrostatic_d_pC_per_N": 2.7, "largest_longitudinal_g_mV_m_per_N": 31.2, "largest_thickness_coupling_k2_percent": 0.8, "largest_shear_thickness_coupling_k2_percent": 1.3, "largest_clamped_film_e31f_C_per_m2": 0.24, "largest_harvesting_figure_GPa": 0.24, "e_C_per_m2": {"e11": -0.11, "e12": -0.05, "e13": 0.1, "e15": -0.02, "e24": 0.04, "e26": -0.14, "e31": -0.06, "e32": -0.03, "e33": 0.34, "e35": 0.02}, "d_pC_per_N": {"d11": -6.0, "d12": 1.2, "d13": 3.5, "d15": -1.0, "d24": 2.2, "d26": -3.9, "d31": -6.4, "d32": 0.9, "d33": 7.9, "d35": 1.1}, "elastic_constants_GPa": {"C11": 35.4, "C12": 32.0, "C13": 17.7, "C22": 78.6, "C23": 13.8, "C33": 56.0, "C44": 20.5, "C55": 21.8, "C66": 35.9, "C15": 0.8, "C25": 0.4, "C35": 0.5, "C46": 0.0}}, "structure": {"cell": {"a": 4.559, "b": 4.079, "c": 11.425, "beta": 90.15}, "sites": [["Sn", "1a", 0, 0, 0], ["Sn", "1a", 0.2405, 0, 0.502], ["Sn", "1b", 0.4662, 0.5, 0.2595], ["Sn", "1b", 0.7451, 0.5, 0.7711], ["Se", "1a", 0.3438, 0, 0.7416], ["Se", "1a", 0.8715, 0, 0.2362], ["Se", "1b", 0.8398, 0.5, 0.5332], ["S", "1b", 0.3674, 0.5, 0.0335]], "relaxed_in": "r²SCAN+rVV10", "starting_structure": "a calculated one from the Open Quantum Materials Database"}, "ground_state": {"method": "r²SCAN+rVV10", "program": "dft", "energy_above_hull_meV_per_atom": 3, "magnetic_order": "none"}, "notes_on_the_results": {"notes": ["The longitudinal e is largest in size along (x, y, z) = (0.11, 0.00, 0.99), at +0.35 C/m². Of that, +0.08 comes from the electrons with the atoms held, and +0.27 from the atoms' shifts, to which the vibration at 135 cm⁻¹ (61% Se and 38% Sn, by kinetic energy) gives +1.04.", "A plate's most nearly longitudinal thickness vibration has a coupling k² of up to 0.8%, with the plate's normal along (x, y, z) = (0.10, 0.00, 1.00). Along it, the static permittivity with the cell held is 29.1, and the stiffness against stretching is 56 GPa. A shear thickness vibration's k² is up to 1.3%, with the normal along (x, y, z) = (0.71, 0.00, 0.71). Its motion is along (x, y, z) = (0.79, 0.00, −0.62), with an e of 0.20 C/m² in size and a stiffness at zero field of 13.4 GPa. The static permittivity along that normal is 27.2.", "In a film that its substrate holds in the plane, the transverse coefficient e₃₁,f, which is the charge on its faces for a stretch in the plane, is up to 0.24 C/m² in size, with the film's normal along (x, y, z) = (0.95, 0.00, 0.31). With that normal, e₃₁,f is +0.24 C/m² for a stretch along (x, y, z) = (−0.31, 0.00, 0.95), against +0.08 for one across that. Of the +0.24, +0.01 comes from the electrons with the atoms held, and +0.23 from the atoms' shifts, to which the vibration at 150 cm⁻¹ (78% Se and 22% Sn, by kinetic energy) gives +0.52. The harvesting figure e₃₁,f²/ε is up to 0.24 GPa, with the normal along (x, y, z) = (0.95, 0.00, 0.30), where the film's relative permittivity is 25.9.", "In size, the largest longitudinal d is 8.1 pC/N, along (x, y, z) = (0.11, 0.00, 0.99). The largest voltage coefficient g of a plate with electrodes on its faces, which is d over the free crystal's permittivity, both along its normal, is 31.2 mV m/N, along (x, y, z) = (0.11, 0.00, 0.99). The largest shear coefficient of any cut is 16.8 pC/N in size, with the field along (x, y, z) = (0.68, 0.00, 0.73), and the shear in a plane that contains the field. The hydrostatic coefficient, which is the polarisation that an equal pressure on all sides gives, is 2.7 pC/N in size.", "A run warned that its k-mesh is coarse for the Berry phase, since the states at two neighbouring points overlap by only 0.75. So e and the figures that follow from it may be off, by an amount that we haven't tested.", "The remaining notes are on the crystal's structure and ground state.", "At its size, the gap in r²SCAN+rVV10 is typically 20 to 40% too narrow, by our tests, and can be under half the real one."]}, "run_times": {"this_property": ["r²SCAN+rVV10 finite-difference Γ-point phonons with their ground state (8 atoms, 100 k-points): 2.0 min on 16 vCPUs (Intel Xeon).", "r²SCAN DFPT permittivity and Born charges with their ground state (8 atoms, 100 k-points, 440-point k-mesh for the density and further k-points of its own for the field's response): 2.4 min on 16 vCPUs (AMD EPYC).", "r²SCAN+rVV10 single point with Berry-phase polarisation, 5 runs (8 atoms, 192 k-points): 22 to 26 s each on 4 vCPUs (AMD EPYC), summing to 2.0 min.", "r²SCAN+rVV10 single point with Berry-phase polarisation, 4 runs (8 atoms, 192 k-points): 11 to 16 s each on 16 vCPUs, summing to 52 s.", "Together these used 93 vCPU-minutes."]}}